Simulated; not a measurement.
{"formula": "Nd2O2Se", "space_group": "P-3m1", "property": "band gap", "method": {"name": "HSE06, without phonons or spin–orbit coupling", "program": "our DFT code", "known_error": "In our tests on six semiconductors with 4f electrons in the core, HSE06's gap was narrower than the measured one, mostly an edge of absorption, by 0.35 eV on average and by up to 0.6."}, "notes": ["Real 4f levels can lie within the gap, and absorb light below it.", "The remaining notes are on the crystal's structure and ground state.", "Nd is calculated as trivalent, with its 4f electrons held in the core, so their moment and levels are left out. Its PAW file is pslibrary's, regenerated with an added f projector that was set by agreement with VASP."], "caution": "The crystal's structure or ground state is in some doubt; see the notes after the results.", "structure": {"cell": {"a": 4.005, "c": 7.042}, "sites": [["Nd", "2d", "1/3", "2/3", 0.2885], ["O", "2d", "1/3", "2/3", 0.6255], ["Se", "1a", 0, 0, 0]], "relaxed_in": "r²SCAN", "starting_structure": "a measured one from the Crystallography Open Database"}, "values": {"band_gap_eV": 3.13, "gap_type": "indirect", "valence_top_at": "A", "conduction_bottom_at": "K", "least_direct_gap_eV": 3.62, "least_direct_gap_at": "Γ"}, "ground_state": {"method": "r²SCAN", "program": "our DFT code", "energy_above_hull_meV_per_atom": 0, "band_gap_eV": 2.51, "magnetic_order_without_4f_moments": "none"}, "notes_on_the_results": {"notes": ["The remaining notes are on the crystal's structure and ground state.", "Learned potentials relaxed some other structures of this formula and put them higher, and DFT didn't calculate them, so one may still be lower."]}, "run_times": {"this_property": ["Our DFT code, HSE06 single point (5 atoms, 144 k-points): 9 s on 16 vCPUs (AMD EPYC)."]}}